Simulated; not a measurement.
{"formula": "HfNCl", "space_group": "R-3m", "property": "spin–orbit splittings at the band edges", "method": {"name": "r²SCAN with spin–orbit coupling", "program": "dft", "known_error": "In our tests on 11 semiconductors with no atom heavier than tellurium, r²SCAN's split-off energies were typically 5% under the measured ones (in Carrier and Wei, arXiv:cond-mat/0403409), while its gaps are usually too narrow, and its spin splittings have had only one test against measurement (Sakano et al., arXiv:1205.3005)."}, "notes": ["The bands, and so the gap, were made self-consistent with spin–orbit coupling, with no atom moved.", "The crystal has an inversion, which with time reversal keeps every level twofold, so no band's spins are split.", "Coordinates of k are in the reciprocal axes of the conventional cell.", "The remaining notes are on the crystal's structure and ground state.", "The gap in r²SCAN+rVV10 is typically 20 to 30% too narrow, by our tests."], "structure": {"cell": {"a": 3.565, "c": 27.67}, "sites": [["Hf", "6c", 0, 0, 0.1196], ["N", "6c", 0, 0, 0.1976], ["Cl", "6c", 0, 0, 0.3878]], "relaxed_in": "r²SCAN+rVV10", "starting_structure": "a calculated one from the Materials Project"}, "values": {"r²SCAN_gap_without_the_coupling_eV": 2.49, "r²SCAN_gap_with_the_coupling_eV": 2.48, "valence_top_at": "Γ", "conduction_bottom_at": "near k = (0.33, 0.33, 0)", "valence_spin_splitting_meV": 0, "valence_spin_splitting_coefficient_α_eV_Å": 0, "conduction_spin_splitting_meV": 0, "conduction_spin_splitting_coefficient_α_eV_Å": 0}, "measured": ["Measured: band gap 3.5 eV (β, indirect, approximate)."], "ground_state": {"method": "r²SCAN+rVV10", "program": "dft", "energy_above_hull_meV_per_atom": 0, "magnetic_order": "none"}, "notes_on_the_results": {"notes": ["Without the coupling, neither edge is a threefold level that lies clear of the other bands, so no split-off energy is given."]}, "run_times": {"this_property": ["r²SCAN single point, 2 runs (6 atoms): 6 s (100 k-points) and 10 s (432 k-points) on 4 vCPUs (AMD EPYC).", "r²SCAN single point with band energies, 2 runs (6 atoms, 100 k-points): 7 s (bands at 12 k-points) and 10 s (bands at 89 k-points) on 4 vCPUs (AMD EPYC).", "r²SCAN+SOC single point with band energies (6 atoms, 100 k-points, with a search for the band edges over many further k-points): 5 s on 16 vCPUs (AMD EPYC).", "Together these used 3.5 vCPU-minutes."]}}